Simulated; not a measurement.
{"material": "amorphous Al₆₃Hf₁₆Zr₁₆Si₅ oxide", "nominal_atomic_percent": {"Al": 23.46, "Hf": 5.96, "O": 62.76, "Si": 1.86, "Zr": 5.96}, "how_its_cells_were_made": "The learned potential PET-MAD-S 1.6 cooled 6 melts of about 102 atoms (starting temperature 3000 to 3500 K) at 66 to 77 K/ps, with its pressure corrected to DFT's, to 45% of their starting temperature, and then to 300 K in a few ps. VASP, in r²SCAN+rVV10 without spin, then relaxed each glass's atoms and volume at 0 K. Springs kept the hot anions from pairing. So fast a quench leaves more disorder than a real glass has, and the composition may really crystallise or unmix.", "cell": "Number 4 of 6. One cell's values scatter about the glass's.", "atoms_in_the_cell": {"Al": 24, "Hf": 6, "O": 64, "Si": 2, "Zr": 6}, "structure": {"method": "A learned potential's quench, last relaxed in r²SCAN+rVV10 by our DFT code.", "cubic_cell_side_angstrom": 10.615, "positions_angstrom": {"Al": [[0.35, 6.2, 7.93], [4.72, 7.96, 5.53], [5.09, 1.06, 8.21], [10.28, 4.35, 2.5], [1.1, 10.15, 1.1], [5.0, 9.58, 2.46], [10.4, 8.93, 8.29], [0.47, 2.12, 1.43], [10.41, 4.69, 5.78], [5.26, 2.53, 0.61], [2.82, 7.83, 7.49], [3.11, 1.48, 2.94], [7.63, 6.45, 3.05], [4.33, 5.37, 10.35], [5.05, 3.15, 6.27], [6.84, 5.82, 5.76], [2.46, 7.51, 0.64], [6.55, 7.6, 0.5], [9.89, 6.87, 4.41], [1.16, 4.56, 0.19], [6.29, 10.44, 10.29], [8.23, 10.44, 7.7], [4.52, 6.55, 2.88], [9.13, 9.94, 0.18]], "Hf": [[9.94, 10.12, 5.05], [8.12, 2.37, 6.08], [2.28, 8.81, 3.96], [1.37, 1.81, 5.76], [9.65, 7.04, 0.5], [2.68, 4.15, 7.9]], "O": [[6.6, 4.04, 5.61], [7.51, 2.06, 4.11], [1.3, 3.9, 1.99], [6.38, 10.55, 2.99], [6.2, 1.78, 6.84], [2.97, 8.27, 9.68], [9.49, 9.24, 6.83], [10.4, 5.09, 4.07], [8.13, 6.56, 4.78], [2.1, 6.27, 7.7], [10.13, 7.33, 8.95], [6.62, 10.36, 8.54], [2.96, 8.24, 5.75], [1.85, 0.04, 10.21], [4.53, 5.17, 8.49], [6.83, 6.22, 7.45], [8.42, 3.32, 9.67], [2.37, 2.52, 4.17], [10.54, 8.86, 0.59], [5.57, 4.22, 0.25], [1.38, 4.03, 5.95], [6.81, 2.53, 1.58], [10.11, 0.59, 1.07], [10.09, 1.65, 5.3], [9.26, 6.98, 2.59], [1.33, 2.24, 7.7], [8.07, 8.5, 0.25], [3.81, 6.45, 1.14], [9.29, 3.84, 6.76], [9.81, 4.93, 0.9], [8.85, 1.5, 7.74], [3.81, 4.45, 6.01], [4.5, 4.77, 3.26], [1.68, 0.99, 2.05], [7.93, 0.18, 5.85], [7.71, 0.37, 0.53], [7.48, 4.71, 2.78], [2.56, 6.52, 3.71], [4.59, 7.56, 7.39], [4.06, 2.56, 7.69], [3.8, 10.43, 8.27], [3.72, 10.52, 3.37], [10.38, 6.36, 6.26], [1.11, 6.39, 0.42], [5.52, 6.55, 4.88], [0.49, 4.65, 8.72], [5.28, 1.31, 10.02], [5.47, 9.25, 0.74], [7.73, 6.16, 0.26], [2.15, 8.82, 1.84], [4.34, 2.35, 2.06], [9.06, 10.18, 3.35], [1.41, 10.52, 5.03], [4.34, 8.24, 3.46], [6.22, 7.08, 2.22], [9.42, 10.11, 9.09], [1.54, 9.16, 7.94], [4.9, 2.19, 4.71], [5.53, 6.9, 9.81], [9.61, 2.72, 2.36], [2.8, 4.42, 10.02], [0.27, 8.33, 4.37], [0.56, 2.82, 10.44], [5.46, 9.48, 5.74]], "Si": [[2.61, 9.8, 9.13], [5.47, 6.49, 8.24]], "Zr": [[2.7, 4.64, 4.3], [7.77, 4.23, 0.61], [5.98, 3.35, 3.34], [8.27, 1.06, 2.35], [6.07, 0.43, 4.92], [10.1, 2.81, 8.72]]}}, "density": {"method": "The volume that VASP's r²SCAN+rVV10 gave after the learned potential's quench.", "known_error": "It was 4% from the measured density (root mean square) in 45 oxide glasses and dense films.", "g_per_cm3": 4.65}, "thermal_conductivity": {"method": "Calculated by the harmonic theory of Allen and Feldman, in r²SCAN+rVV10 without spin, by our plane-wave PAW DFT code. That relaxed the cell's atoms again at its volume, to 0.003 eV/Å, and found its force constants by perturbation theory, at 500 eV and Γ. They were interpolated to 4×4×4 wavevectors, with the long-ranged forces of the Born charges. A mode's diffusivity sums its couplings to the others by the heat flux, and we gave that sum's delta function a Gaussian's standard deviation of 1.4 meV, which is four spacings of the lower half of the modes. The modes have Bose–Einstein statistics, and the structure is frozen at every temperature. Anharmonicity, the long free paths of sound waves, any electrons' heat and a film's interfaces are left out.", "known_error": "It usually reads low, and it failed its check on films. For about 55 bulk oxide glasses at room temperature, it gave a median 0.8 of the measured value, and 0.65 to 1.1 for eight in ten. About a quarter of those were measured as diffusivities, which we multiplied by our own heat capacities. For 19 oxide and nitride films the median was 0.8 too, but that range was 0.5 to 1.6, and it predicted the changes between one laboratory's films no better than assuming none. In–Zn and In–Ga–Zn oxides read 0.45 to 0.75, and no oxide of Hf or Zr could be checked. Other temperatures are nearly unchecked, and the cold values can be much lower still, as Si₃N₄'s was at 100 K.", "at_300_k_w_per_m_k": 1.04, "along_x_y_and_z_at_300_k_w_per_m_k": [1.01, 1.05, 1.05], "by_temperature_w_per_m_k": {"100 K": 0.428, "150 K": 0.648, "200 K": 0.819, "250 K": 0.945, "300 K": 1.04, "400 K": 1.16, "500 K": 1.23, "600 K": 1.27}}, "dielectric_response": {"method": "Perturbation theory in r²SCAN+rVV10 by our DFT code, on a shifted 2×2×2 mesh, with the ions' part from the harmonic modes at Γ. One soft mode can dominate that part in a cell.", "known_error": "These weren't themselves checked against measurements. In 356 oxide cells both constants were a median 2% above those of a method in VASP, whose static constant erred by about 25% against measured oxides. That one was 1.6 to 1.8 times too high for five of nine films with much La or Zr, and only 0.4 to 0.6 of the four highest measured constants, those of Nb₂O₅, SrTa₂O₆, LaLuO₃ and a bismuth borate.", "electronic_dielectric_constant": 3.3, "static_dielectric_constant": 11.0, "mean_born_charges_e": {"Al": 2.87, "Hf": 4.55, "O": -2.04, "Si": 3.16, "Zr": 4.7}}, "run_times": ["r²SCAN+rVV10 relaxation, perturbation theory with a field and Allen–Feldman sums in our DFT code (102 atoms): 542 s on 16 vCPUs (AMD EPYC)."]}